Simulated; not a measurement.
{"formula": "Na2MoO4", "space_group": "Fd-3m", "property": "phonon spectrum", "method": {"name": "harmonic phonons by finite displacements in r²SCAN", "program": "The DFT code for the forces and phonopy 4.13 for the interpolation, with our own scripts for the force constants and sums", "known_error": "In our tests of r²SCAN on insulators without moments, the highest optical frequency at Γ, without any longitudinal shift, was typically 1.3% from the measured one (91 crystals) and the entropy at 298 K 1.2% (62), with nine in ten within about 6 and 4%, but one soft polar mode was 30% too low."}, "notes": ["The force constants are from frozen waves at 6 distinct wavevectors, on a superlattice that is at least 18 Å across.", "The LO–TO splitting is from Born charges and ε∞ found by perturbation theory with r²SCAN.", "The optical frequencies at Γ are without the shift of the longitudinal modes.", "The sums over the modes are given whether or not the crystal survives to each temperature, and leave out anharmonicity and thermal expansion.", "An instability between the calculated wavevectors could be missed, as could a weak one to a uniform strain.", "The Debye temperature is that of a Debye spectrum with the same mean frequency, and can lie far from the usual one, which rests on the sound waves.", "The dispersion's lines are in the reciprocal axes of the conventional cell, and run from Γ up to the wave that doubles the primitive cell. A point with * is interpolated, which is least sure for the lowest branches, and can make a real mode imaginary. At ζ = 0 the longitudinal modes have their shift for that direction.", "The remaining notes are on the crystal's structure and ground state.", "In a wide-gap oxide of Ti, V, Nb, Ta, Mo or W, the gap in r²SCAN is typically 0 to 15% below the measured edge of absorption, by our tests."], "values": {"has_imaginary_modes": false, "highest_frequency_cm-1": 918, "optical_frequencies_at_gamma_cm-1": [121, 121, 121, 127, 127, 127, 177, 177, 177, 180, 180, 180, 206, 206, 229, 229, 229, 245, 245, 245, 287, 309, 309, 312, 312, 312, 378, 378, 388, 388, 388, 816, 816, 816, 835, 835, 835, 904, 910], "highest_longitudinal_frequency_at_gamma_cm-1": 916, "frequencies_at_zone_boundary_cm-1": {"L": [77, 77, 104, 104, 111, 113, 132, 136, 136, 179, 179, 187, 187, 206, 210, 210, 218, 220, 230, 232, 232, 238, 238, 257, 310, 310, 331, 331, 358, 364, 364, 375, 375, 396, 825, 825, 827, 827, 831, 902, 908, 916], "X": [84, 84, 101, 101, 125, 125, 153, 153, 169, 169, 172, 172, 186, 186, 211, 211, 212, 212, 236, 236, 241, 241, 242, 242, 321, 321, 348, 348, 352, 352, 361, 361, 364, 364, 809, 809, 845, 845, 885, 885, 905, 905]}, "dispersion_cm-1": {"(ζ, 0, 0)": {"ζ = 0": [0, 0, 0, 121, 121, 121, 127, 127, 127, 177, 177, 177, 180, 180, 188, 206, 206, 229, 229, 245, 245, 245, 263, 287, 309, 309, 312, 312, 345, 378, 378, 388, 388, 388, 816, 816, 816, 835, 835, 904, 910, 916], "ζ = 1/2": [50, 50, 94, 113, 115, 115, 138, 138, 143, 160, 160, 183, 195, 201, 208, 208, 216, 224, 224, 233, 242, 242, 250, 268, 314, 314, 322, 323, 347, 369, 369, 378, 378, 385, 813, 813, 840, 840, 841, 904, 907, 910], "ζ = 1": [84, 84, 101, 101, 125, 125, 153, 153, 169, 169, 172, 172, 186, 186, 211, 211, 212, 212, 236, 236, 241, 241, 242, 242, 321, 321, 348, 348, 352, 352, 361, 361, 364, 364, 809, 809, 845, 845, 885, 885, 905, 905]}, "(ζ, ζ, 0)": {"ζ = 0": [0, 0, 0, 121, 121, 121, 127, 127, 127, 177, 177, 177, 180, 180, 188, 206, 206, 229, 229, 245, 245, 245, 263, 287, 309, 309, 312, 312, 345, 378, 378, 388, 388, 388, 816, 816, 816, 835, 835, 904, 910, 916], "ζ = 1/2": [76, 76, 106, 107, 111, 125, 126, 138, 152, 156, 168, 194, 200, 201, 203, 212, 212, 222, 229, 230, 232, 237, 249, 256, 312, 319, 331, 332, 357, 363, 364, 373, 376, 381, 817, 821, 829, 830, 852, 903, 906, 911], "ζ = 1": [84, 84, 101, 101, 125, 125, 153, 153, 169, 169, 172, 172, 186, 186, 211, 211, 212, 212, 236, 236, 241, 241, 242, 242, 321, 321, 348, 348, 352, 352, 361, 361, 364, 364, 809, 809, 845, 845, 885, 885, 905, 905]}, "(ζ, ζ, ζ)": {"ζ = 0": [0, 0, 0, 121, 121, 121, 127, 127, 127, 177, 177, 177, 180, 180, 188, 206, 206, 229, 229, 245, 245, 245, 263, 287, 309, 309, 312, 312, 345, 378, 378, 388, 388, 388, 816, 816, 816, 835, 835, 904, 910, 916], "ζ = 1/4*": [48, 48, 79, 115, 115, 118, 123, 137, 137, 161, 161, 191, 200, 202, 202, 206, 206, 226, 226, 239, 241, 241, 247, 273, 311, 311, 319, 319, 352, 372, 372, 382, 382, 391, 819, 819, 823, 833, 833, 903, 908, 918], "ζ = 1/2": [77, 77, 104, 104, 111, 113, 132, 136, 136, 179, 179, 187, 187, 206, 210, 210, 218, 220, 230, 232, 232, 238, 238, 257, 310, 310, 331, 331, 358, 364, 364, 375, 375, 396, 825, 825, 827, 827, 831, 902, 908, 916]}}, "density_of_states": {"bin_width_cm-1": 50, "percent_of_modes": [1, 5, 14, 13, 23, 2, 10, 14, 0, 0, 0, 0, 0, 0, 0, 0, 11, 2, 7]}, "mean_frequency_cm-1": 347, "mean_frequency_by_element_cm-1": {"Na": 200, "Mo": 290, "O": 436}, "debye_temperature_of_the_mean_frequency_K": 666, "widest_gap_cm-1": 413, "branch_groups": [{"branches": 24, "range_cm-1": [0, 287], "kinetic_energy_percent": {"Na": 49, "O": 34, "Mo": 17}}, {"branches": 10, "range_cm-1": [309, 396], "kinetic_energy_percent": {"O": 91}}, {"branches": 8, "range_cm-1": [809, 918], "kinetic_energy_percent": {"O": 84, "Mo": 16}}], "zero_point_energy_meV_per_atom": 64.6, "vibrational_free_energy_meV_per_atom": {"50 K": 64, "100 K": 63, "200 K": 52, "298 K": 33, "600 K": -61, "1000 K": -241}, "vibrational_entropy_J_per_K_mol_atoms": {"50 K": 1.3, "100 K": 5.6, "200 K": 14.7, "298 K": 21.9, "600 K": 36.9, "1000 K": 48.9}, "isochoric_heat_capacity_J_per_K_mol_atoms": {"50 K": 3.3, "100 K": 9.6, "200 K": 16.4, "298 K": 19.4, "600 K": 23.0, "1000 K": 24.2}, "isochoric_specific_heat_at_298_K_J_per_g_K": 0.66, "mean_on_site_force_constant_N_per_m": {"Na": 58, "Mo": 965, "O": 252}, "rms_displacement_along_one_axis_at_298_K_Å": {"Na": 0.109, "Mo": 0.08, "O": 0.103}, "rms_displacement_along_one_axis_at_0_K_Å": {"Na": 0.064, "Mo": 0.036, "O": 0.062}}, "measured": ["The measured heat capacity is 20.24 J/(K·mol of atoms), at 298 K (quoted by the CRC Handbook of Chemistry and Physics, 2000).", "The measured standard entropy is 22.77 J/(K·mol of atoms), with the heat capacity extrapolated below 51 K, at 298 K, by low-temperature calorimetry (assessed by Benalia et al., Journal of Physical and Chemical Reference Data, 2023).", "The measured highest Raman-active phonon that isn't an LO mode is 888 cm⁻¹, at room temperature, by Raman spectroscopy (Ubaldini et al., Molecules, 2023).", "A measured heat capacity is at constant pressure, and so tends to lie above one at constant volume. It also includes any share of the spins and of the conduction electrons.", "A measured entropy includes any share of the spins and of the conduction electrons, and what expansion adds, which a value at a fixed volume leaves out.", "A measured frequency includes anharmonicity, which a harmonic one leaves out, and a mode that the measurement doesn't see can lie higher.", "Measured: heat capacity 141.7 J/(mol K) (298.15 K, evaluated compilation).", "Measured: heat capacity 141.71 J/(mol K) (298 K).", "Measured: highest zone-centre phonon 888 cm⁻¹ (cubic spinel, powder, 300 K, Raman spectroscopy).", "Measured: standard entropy 159.7 J/(mol K) (298.15 K, evaluated compilation).", "Measured: standard entropy 159.4 J/(mol K), or 22.77 J/(K·mol of atoms) (298 K)."], "structure": {"origin_choice": 2, "cell": {"a": 9.067}, "sites": [["Na", "16c", 0, 0, 0], ["Mo", "8b", 0.375, 0.375, 0.375], ["O", "32e", 0.2621, 0.2621, 0.2621]], "relaxed_in": "r²SCAN", "starting_structure": "a measured one from the Crystallography Open Database"}, "ground_state": {"method": "r²SCAN", "program": "dft", "energy_above_hull_meV_per_atom": 0, "magnetic_order": "none"}, "notes_on_the_results": {"notes": ["The zone's boundary is listed only where a wave doubles the cell. The softest mode there has 58% of its kinetic energy on Mo, 32% on O and 10% on Na, and moves the atoms mostly across the wavevector. Na moves furthest."]}, "run_times": {"this_property": ["r²SCAN single point, 5 runs (14 atoms, 4×4×4 k-mesh): 6 to 20 s each on 4 vCPUs (AMD EPYC), summing to 71 s.", "r²SCAN single point, 24 runs: from 10 s (28 atoms, 32 k-points) to 34 s (56 atoms, 16 k-points) on 16 vCPUs, summing to 9.1 min.", "r²SCAN DFPT permittivity and Born charges with their ground state (14 atoms, 4×4×4 k-mesh, further k-points of its own for the field's response): 18 s on 4 vCPUs (AMD EPYC).", "phonopy, phonon spectrum and thermal properties from given force constants (14 atoms): 3 s on 4 vCPUs (AMD EPYC).", "phonopy, phonon density of states from given force constants (14 atoms): 3 s on 4 vCPUs (AMD EPYC).", "phonopy, phonon dispersion from given force constants (14 atoms): 2 s on 4 vCPUs (AMD EPYC).", "Together these used 2.5 vCPU-hours."]}}